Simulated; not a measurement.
{"material": "amorphous SiO₂/largely crystalline HfO₂ with an oxide layer of Sn, at 3.6×10¹⁴ cations/cm²", "family": "thinner and thicker dipole layers between amorphous silica and largely crystalline hafnia", "design": {"dopant": "Sn", "codopant": null, "share": 50, "cations": 4}, "added_cations_1e14_per_cm2": {"Sn": 3.63}, "method": "Learned potentials made this structure. NEP89 quenched the two films, and PET-MAD relaxed them, and then, with every mass set to 25 u, melted the middle of the stack at 5000 K, held it at 3200 K for 4.5 ps, cooled it to 1400 K in 9 ps and then to 100 K, and relaxed it. r²SCAN at 500 eV (PAW, Γ point, dipole correction) then relaxed it for up to 12 steps, towards 0.12 eV/Å. Atoms tagged 0 stayed where the potentials put them, and those tagged 2 moved as one body. The undoped stacks' and crystalline oxides' values were calculated beforehand in the DFT code, with the same PAW files. A threshold shift is the vacuum step of a blank, which is the same stack with a layer of HfO₂, less this stack's. The blank's layer has as many cations as this one. What HSE06 adds to the blank is taken from a blank with eight. No cell was tested for whether bonds still join the silica to the hafnia.", "check_against_measurements": "At this dose the method failed its check. With La, Al and Y, mean shifts from the blank were 0.165 V off, where predicting no shift gives 0.166, though the three came out in the measured order. From the stack with no layer, which wasn't the check's zero, they were 0.05 V off. The measured values were interpolated or scaled from other doses, and the other elements and quantities are unchecked at this one. No measured shift was compared for Sn.", "limits": "There is no silicon channel, gate metal or fixed charge, and the layer was put at the interface by hand. The potentials have no explicit long-range electrostatics. PET-MAD's energies favour large dipoles more than r²SCAN's do, so it probably exaggerates differences between layers. The slab's free faces can set its gap. The melt's height is fixed by an assumed volume for each oxide, which the added thickness mostly repeats.", "note": "This is one small glass. Its step scatters from glass to glass by 0.6 to 1.2 V, depending on the layer, so only the mean of many is a prediction. A state's shares are as the DFT code divides it among the atoms, and another division would give other shares.", "zero_of_the_shifts": "The blank only adds HfO₂ to HfO₂, which should shift nothing, yet its vacuum step lies 0.21 ± 0.05 V from that of the stack with no layer, for an unknown cause. So the zero of these shifts is unsure by about that much, and those from the blank were mostly more negative than the measured ones. This layer's mean shift is negative from the blank and positive from the stack with no layer, so the calculation doesn't show which way it moves a threshold.", "threshold_shift_of_all_cells_V": {"mean": -0.082, "standard_error": 0.066, "cells": 118, "mean_from_the_stack_with_no_layer": 0.111}, "r2SCAN": {"vacuum_step_hafnia_less_silica_eV": -1.468, "slab_gap_eV": 2.995, "highest_filled_state_shares": {"O": 0.96, "Si": 0.0, "Hf": 0.04, "Sn": 0.0}, "lowest_empty_state_shares": {"O": 0.59, "Si": 0.02, "Hf": 0.07, "Sn": 0.32}, "threshold_shift_V": -1.007, "largest_force_left_eV_per_angstrom": 0.097, "dopants": {"Sn": {"effective_coordination_number": 4.8, "oxygen_bond_angstrom": 2.01, "share_of_its_oxygens_on_Si": 0.33, "share_of_its_oxygens_on_Hf": 0.72}}, "Si_O_Si_bridges": 45, "oxygens_on_one_Si": 6, "O_O_bonds": 0}, "structure_from_the_learned_potentials": {"cell_angstrom": [10.5, 10.5, 28.0], "elements": "O O O O O O Si Si Si O O O Si O Si Si Si Si O O O O O Si O O O Si O O Si O O O Si O O O Si O O Si O O O O O Si Si O Si O O O O O Si O O Si O Si O Si Si Si O O Si O O O O Hf Hf O Hf Hf O O Hf O O O Hf O O O O O O O Hf O Hf O O O O O Hf Hf O O O Hf Hf Hf O Hf O Hf O O O Hf O Hf O O O O O Hf O O O O O Hf O O Hf O Hf O O O Hf O O Hf Hf O O O O O Sn O Sn O Sn O O Sn", "tags": "110011000000110100011000011101011011011011000001000010111000010101010111122221121222212121222121212221222112111121121212212111122212111111112212111111111111", "positions_angstrom": [[10.137, 6.685, 12.592], [2.776, 6.971, 10.848], [2.245, 6.961, 5.965], [9.739, 0.756, 5.178], [9.89, 3.184, 10.169], [8.07, 7.59, 11.199], [4.377, 3.445, 6.746], [8.325, 4.834, 6.526], [2.793, 5.748, 6.893], [3.972, 4.904, 6.114], [1.731, 2.239, 8.816], [9.006, 8.667, 5.506], [5.001, 9.186, 11.444], [3.812, 8.852, 12.477], [6.05, 4.673, 8.754], [7.81, 9.196, 11.271], [5.438, 9.182, 6.582], [8.047, 7.608, 6.303], [8.058, 1.578, 6.949], [0.659, 1.088, 11.115], [4.918, 8.039, 10.297], [2.16, 9.079, 7.715], [0.265, 2.458, 6.755], [9.608, 6.411, 8.537], [4.755, 3.789, 8.306], [7.209, 3.911, 9.71], [2.022, 7.113, 13.469], [0.244, 10.032, 11.248], [3.973, 8.956, 5.907], [8.379, 4.91, 11.829], [6.451, 1.424, 6.826], [7.373, 9.921, 9.86], [10.432, 6.217, 15.154], [10.213, 9.863, 7.385], [9.04, 6.347, 11.484], [1.977, 3.28, 11.167], [1.187, 9.284, 5.308], [5.316, 5.775, 9.681], [8.113, 2.351, 13.471], [9.506, 5.06, 7.639], [9.695, 5.997, 10.057], [0.704, 6.162, 13.703], [5.422, 9.258, 8.225], [1.712, 4.614, 7.365], [3.032, 2.526, 6.632], [6.487, 8.022, 6.176], [5.645, 2.652, 6.114], [4.021, 6.812, 9.71], [9.346, 2.083, 6.089], [3.34, 6.514, 8.205], [2.411, 8.58, 6.179], [6.914, 4.845, 7.373], [6.451, 9.27, 12.186], [8.411, 7.38, 7.912], [0.363, 9.461, 9.773], [9.212, 9.861, 11.748], [0.899, 2.461, 10.266], [0.404, 7.352, 8.308], [8.251, 6.157, 5.589], [1.647, 2.975, 7.387], [6.047, 0.08, 6.023], [2.462, 7.981, 12.164], [5.942, 1.275, 8.359], [8.402, 3.623, 10.792], [10.173, 9.781, 5.764], [5.926, 10.413, 9.251], [8.738, 3.546, 5.605], [4.914, 0.055, 10.532], [0.667, 8.96, 8.329], [8.193, 0.831, 13.875], [1.305, 9.119, 12.046], [8.029, 2.446, 11.862], [5.882, 0.719, 15.422], [2.073, 4.435, 21.29], [9.07, 4.429, 21.296], [0.321, 0.293, 20.998], [0.326, 7.018, 22.391], [7.415, 8.345, 18.724], [5.506, 4.333, 19.12], [7.324, 5.544, 21.011], [0.092, 0.071, 18.147], [7.324, 0.295, 21.005], [5.576, 5.874, 22.822], [0.306, 3.015, 20.807], [3.822, 1.765, 22.391], [9.144, 9.424, 19.193], [2.071, 0.625, 22.808], [4.111, 1.659, 17.008], [5.57, 3.063, 22.775], [8.578, 8.724, 14.806], [2.081, 8.318, 22.754], [3.84, 8.267, 20.802], [0.318, 1.766, 22.39], [8.808, 7.034, 18.083], [3.831, 7.02, 22.39], [6.967, 9.094, 16.939], [9.077, 8.316, 22.768], [0.434, 5.548, 18.05], [2.077, 5.878, 22.814], [2.065, 3.065, 22.757], [5.577, 9.68, 21.286], [5.47, 0.164, 17.468], [9.073, 0.62, 22.816], [3.826, 0.295, 20.996], [5.581, 8.316, 22.766], [7.651, 2.504, 18.669], [5.144, 2.57, 15.458], [5.576, 4.429, 21.299], [3.965, 9.373, 17.237], [4.131, 2.887, 18.652], [2.298, 4.015, 19.013], [5.748, 5.454, 17.4], [5.568, 0.62, 22.814], [0.163, 8.542, 17.12], [2.316, 6.926, 18.78], [7.32, 1.766, 22.398], [5.628, 9.461, 19.21], [9.072, 9.679, 21.289], [1.419, 1.705, 14.118], [9.079, 5.873, 22.82], [3.83, 3.016, 20.81], [1.202, 4.668, 13.516], [3.828, 5.542, 21.006], [0.436, 2.225, 15.722], [9.449, 1.642, 18.979], [7.484, 0.998, 17.336], [1.476, 3.884, 16.284], [9.064, 3.063, 22.774], [7.318, 3.013, 20.813], [2.075, 9.684, 21.282], [8.882, 4.164, 19.232], [0.323, 5.541, 21.005], [4.029, 8.015, 18.559], [4.06, 6.531, 17.019], [0.164, 3.45, 18.571], [9.413, 3.258, 16.882], [4.191, 4.108, 16.918], [1.141, 1.761, 17.677], [2.359, 5.289, 17.36], [1.609, 9.513, 19.106], [0.32, 8.266, 20.805], [7.329, 7.02, 22.397], [0.394, 7.523, 18.816], [7.33, 8.264, 20.808], [6.691, 3.573, 16.864], [4.022, 3.051, 13.942], [7.489, 5.977, 15.996], [5.698, 1.669, 18.997], [8.223, 4.188, 15.606], [9.378, 3.148, 14.269], [7.952, 10.439, 15.616], [6.905, 3.19, 14.281], [2.27, 3.109, 13.092], [9.911, 0.49, 16.219], [5.894, 6.958, 18.7], [9.182, 7.445, 16.111]]}, "structure_after_r2SCAN": {"cell_angstrom": [10.5, 10.5, 28.0], "elements": "O O O O O O Si Si Si O O O Si O Si Si Si Si O O O O O Si O O O Si O O Si O O O Si O O O Si O O Si O O O O O Si Si O Si O O O O O Si O O Si O Si O Si Si Si O O Si O O O O Hf Hf O Hf Hf O O Hf O O O Hf O O O O O O O Hf O Hf O O O O O Hf Hf O O O Hf Hf Hf O Hf O Hf O O O Hf O Hf O O O O O Hf O O O O O Hf O O Hf O Hf O O O Hf O O Hf Hf O O O O O Sn O Sn O Sn O O Sn", "tags": "110011000000110100011000011101011011011011000001000010111000010101010111122221121222212121222121212221222112111121121212212111122212111111112212111111111111", "positions_angstrom": [[10.021, 6.749, 12.611], [2.766, 6.968, 10.819], [2.245, 6.961, 5.965], [9.739, 0.756, 5.178], [9.851, 3.164, 10.133], [7.987, 7.567, 11.161], [4.377, 3.445, 6.746], [8.325, 4.834, 6.526], [2.793, 5.748, 6.893], [3.972, 4.904, 6.114], [1.731, 2.239, 8.816], [9.006, 8.667, 5.506], [4.974, 9.182, 11.434], [3.783, 8.848, 12.463], [6.05, 4.673, 8.754], [7.775, 9.18, 11.27], [5.438, 9.182, 6.582], [8.047, 7.608, 6.303], [8.058, 1.578, 6.949], [0.614, 1.076, 11.094], [4.908, 8.039, 10.291], [2.16, 9.079, 7.715], [0.265, 2.458, 6.755], [9.608, 6.411, 8.537], [4.755, 3.789, 8.306], [7.196, 3.91, 9.686], [1.999, 7.056, 13.398], [0.22, 10.016, 11.244], [3.973, 8.956, 5.907], [8.36, 4.884, 11.805], [6.451, 1.424, 6.826], [7.353, 9.933, 9.87], [10.49, 6.304, 15.149], [10.213, 9.863, 7.385], [8.979, 6.345, 11.468], [1.907, 3.284, 11.138], [1.187, 9.284, 5.308], [5.316, 5.778, 9.672], [7.922, 2.252, 13.364], [9.506, 5.06, 7.639], [9.686, 6.016, 10.062], [0.635, 6.188, 13.652], [5.422, 9.258, 8.225], [1.712, 4.614, 7.365], [3.032, 2.526, 6.632], [6.487, 8.022, 6.176], [5.645, 2.652, 6.114], [4.02, 6.809, 9.702], [9.346, 2.083, 6.089], [3.34, 6.514, 8.205], [2.411, 8.58, 6.179], [6.914, 4.845, 7.373], [6.418, 9.267, 12.184], [8.411, 7.38, 7.912], [0.353, 9.453, 9.768], [9.194, 9.814, 11.744], [0.858, 2.446, 10.236], [0.404, 7.352, 8.308], [8.251, 6.157, 5.589], [1.647, 2.975, 7.387], [6.047, 0.08, 6.023], [2.445, 7.969, 12.132], [5.942, 1.275, 8.359], [8.375, 3.6, 10.761], [10.173, 9.781, 5.764], [5.91, 10.416, 9.25], [8.738, 3.546, 5.605], [4.882, 0.046, 10.517], [0.667, 8.96, 8.329], [7.957, 0.731, 13.762], [1.284, 9.104, 12.037], [7.93, 2.395, 11.763], [5.625, 0.633, 15.281], [1.789, 4.346, 21.151], [8.786, 4.34, 21.157], [0.037, 0.205, 20.86], [0.042, 6.93, 22.253], [7.136, 8.262, 18.58], [5.213, 4.257, 18.972], [7.04, 5.455, 20.872], [-0.17, -0.019, 18.046], [7.04, 0.206, 20.866], [5.291, 5.786, 22.684], [0.021, 2.926, 20.668], [3.538, 1.677, 22.252], [8.854, 9.345, 19.061], [1.787, 0.537, 22.67], [3.836, 1.58, 16.858], [5.286, 2.974, 22.637], [8.367, 8.633, 14.702], [1.797, 8.23, 22.616], [3.556, 8.179, 20.664], [0.033, 1.678, 22.252], [8.539, 6.964, 17.945], [3.547, 6.932, 22.252], [6.69, 9.011, 16.795], [8.793, 8.227, 22.63], [0.143, 5.448, 17.925], [1.793, 5.79, 22.676], [1.78, 2.976, 22.618], [5.292, 9.591, 21.148], [5.174, 0.079, 17.317], [8.789, 0.532, 22.677], [3.541, 0.206, 20.858], [5.297, 8.228, 22.627], [7.374, 2.394, 18.556], [4.917, 2.493, 15.348], [5.292, 4.341, 21.16], [3.693, 9.277, 17.086], [3.831, 2.807, 18.507], [2.014, 3.941, 18.868], [5.458, 5.375, 17.266], [5.283, 0.531, 22.675], [-0.079, 8.479, 17.034], [2.03, 6.834, 18.639], [7.036, 1.678, 22.259], [5.349, 9.377, 19.063], [8.788, 9.591, 21.15], [1.22, 1.651, 14.012], [8.795, 5.784, 22.681], [3.546, 2.927, 20.671], [0.993, 4.66, 13.414], [3.544, 5.454, 20.867], [0.195, 2.107, 15.613], [9.164, 1.544, 18.87], [7.206, 0.925, 17.198], [1.203, 3.773, 16.152], [8.779, 2.975, 22.635], [7.034, 2.924, 20.674], [1.79, 9.596, 21.144], [8.587, 4.072, 19.092], [0.038, 5.452, 20.866], [3.74, 7.931, 18.417], [3.781, 6.45, 16.891], [-0.114, 3.364, 18.452], [9.153, 3.133, 16.764], [3.92, 4.027, 16.777], [0.878, 1.67, 17.589], [2.053, 5.222, 17.188], [1.365, 9.428, 19.0], [0.036, 8.177, 20.667], [7.044, 6.932, 22.259], [0.12, 7.426, 18.703], [7.046, 8.176, 20.669], [6.422, 3.507, 16.718], [3.845, 3.061, 13.835], [7.352, 5.883, 15.821], [5.4, 1.59, 18.853], [7.973, 4.055, 15.498], [9.175, 3.039, 14.177], [7.69, 10.338, 15.499], [6.702, 3.092, 14.147], [2.077, 3.099, 13.062], [9.65, 0.39, 16.114], [5.621, 6.876, 18.545], [9.002, 7.35, 15.985]]}, "run_times": ["melt and quench of 2 cells with the learned potential PET-MAD, 64 runs (156 atoms): 2,024 to 5,084 s each on 4 vCPUs (AMD EPYC, Intel Xeon).", "r²SCAN relaxation, 128 runs (156 atoms): 91 to 918 s each on 16 vCPUs (AMD EPYC, Intel Xeon).", "HSE06 single point, 4 runs (156 atoms): 401 to 711 s each on 16 vCPUs (AMD EPYC, Intel Xeon)."]}